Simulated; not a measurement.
{"formula": "Pt7SnGe2", "space_group": "I4/mmm", "property": "electric field gradients and quadrupole couplings", "method": {"name": "r²SCAN", "program": "dft", "known_error": "These runs use's own PAW data, which differ from the ground state's."}, "notes": ["The gradients are for atoms at rest. Vzz is the tensor's principal value of largest size. A site's number counts its element's sites in the structure's order.", "Spin–orbit coupling is left out, which can move the gradients at and beside Pt and Sn. In our tests it moved some heavy elements' by next to nothing, and Bi's in Bi₂Se₃ by over half."], "caution": "Some of these results are doubtful; see the notes after them.", "values": {"sites": {"Pt1": {"Vzz_1e21_V_per_m2": -13.0, "asymmetry": 0.0, "Vzz_axis": "along c"}, "Pt2": {"Vzz_1e21_V_per_m2": 8.15, "asymmetry": 0.0, "Vzz_axis": "along c"}, "Pt3": {"Vzz_1e21_V_per_m2": -9.6, "asymmetry": 0.68, "Vzz_axis": "at right angles to c"}, "Sn": {"Vzz_1e21_V_per_m2": 0.08, "asymmetry": 0.0}, "Ge": {"Vzz_1e21_V_per_m2": null}}}, "structure": {"cell": {"a": 4.023, "c": 20.309}, "sites": [["Pt", "2a", 0, 0, 0], ["Pt", "4d", 0, 0.5, 0.25], ["Pt", "8g", 0, 0.5, 0.1006], ["Sn", "2b", 0, 0, 0.5], ["Ge", "4e", 0, 0, 0.1743]], "relaxed_in": "r²SCAN", "starting_structure": "a calculated one from the Alexandria database"}, "ground_state": {"method": "r²SCAN", "program": "dft", "energy_above_hull_meV_per_atom": 18, "magnetic_order": "none"}, "notes_on_the_results": {"notes": ["In 10²¹ V/m², Vzz comes out as −0.1 (asymmetry 0.00) at Ge. That isn't given as a value, since it changes much with the k-points.", "By Löwdin's projections in the DFT code, Pt1's d orbitals hold 9.14 electrons, and dxy + dx²−y² − (dxz + dyz)/2 − dz² is −0.01, with z along the axis of Vzz; Pt2's d orbitals hold 9.03 electrons, and dxy + dx²−y² − (dxz + dyz)/2 − dz² is −0.01, with z along the axis of Vzz; Pt3's d orbitals hold 9.05 electrons, and dxy + dx²−y² − (dxz + dyz)/2 − dz² is +0.10, with z along the axis of Vzz. These counts move charge from anions to cations, so they compare only between sites with like neighbours, and to about 0.03 electron. A positive imbalance makes Vzz more positive, but uneven p orbitals, which aren't counted, often outweigh it.", "The gradient at Pt1, Pt2 and Pt3 is what is left of large parts that cancel.", "At Sn, a coarser mesh of k-points may change the gradient by up to a quarter, or by 0.04 × 10²¹ V/m² where it is small.", "We haven't compared a gradient at Pt1, Pt2 and Pt3 with measurement, so the known error doesn't cover it."]}, "run_times": {"this_property": ["r²SCAN single point with electric field gradients (10 atoms, 2,700 k-points): 2.2 min on 4 vCPUs (Intel Xeon).", "r²SCAN single point with electric field gradients on a coarser k-mesh as a check (10 atoms, 1,152 k-points): 76 s on 4 vCPUs (Intel Xeon).", "r²SCAN single point (10 atoms, 576 k-points): 39 s on 4 vCPUs (Intel Xeon).", "Together these used 17 vCPU-minutes."]}}